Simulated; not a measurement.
{"formula": "ScTa3Fe8", "space_group": "R3m", "property": "magnetocrystalline anisotropy and orbital moments", "method": {"name": "r²SCAN with spin–orbit coupling, in the projected form, by second variation, summed by tetrahedra, without the spins' canting", "program": "dft", "known_error": "On 20 ferromagnetic metals in our tests, given their measured structures and orders, it had the measured easy direction for 16 and the anisotropy constant within a factor of two for 10, but another order can reverse its sign. r²SCAN has no unique form for spins that can tilt. On 60 random magnets with small cells, in the DFT code but with smearing, older PAW data and coarser k-meshes, the spin–orbit part in its multicollinear form, which we trust less, differed from the projected form's by a median of 21%, and had the other sign for 6."}, "notes": ["With so heavy an element, second variation can be a third off a self-consistent result.", "The anisotropy is for 0 K, and includes the dipolar energy. We haven't tested the orbital moments against measurements.", "An element's sites are numbered as they come in the structure.", "The remaining notes are on the crystal's structure and ground state.", "r²SCAN puts the magnetic metals Cr, Fe and Co too low in energy beside many of their compounds, so one that has been made can seem unstable, most of all where that element is among its competing phases.", "r²SCAN can give a metal moments that are too large, or that the real one lacks, and can choose the wrong order."], "structure": {"cell": {"a": 4.873, "c": 23.88}, "sites": [["Sc", "3a", 0, 0, 0], ["Ta", "3a", 0, 0, 0.1259], ["Ta", "3a", 0, 0, 0.4991], ["Ta", "3a", 0, 0, 0.6238], ["Fe", "3a", 0, 0, 0.3121], ["Fe", "3a", 0, 0, 0.8125], ["Fe", "9b", 0.1666, 0.8334, 0.3962], ["Fe", "9b", 0.1668, 0.8332, 0.8951]], "relaxed_in": "r²SCAN", "starting_structure": "a calculated one from the Alexandria database"}, "values": {"anisotropy_constant_MJ_per_m3": -2.9, "anisotropy_energy_meV_per_magnetic_atom": -0.37, "easy_plane_at_right_angles_to": "c", "direction_is_clear_of_the_k_point_error": true, "field_that_turns_it_out_of_the_plane_T": 6.7, "spin_magnetisation_T": 1.09, "orbital_moments_μB": {"spins along c": {"Sc": -0.008, "Ta1": 0.009, "Ta2": 0.009, "Ta3": -0.006, "Fe1": 0.066, "Fe2": 0.088, "Fe3": 0.045, "Fe4": 0.053}, "spins along a": {"Sc": -0.004, "Ta1": 0.002, "Ta2": 0.0, "Ta3": -0.013, "Fe1": 0.048, "Fe2": 0.043, "Fe3": 0.058, "Fe4": 0.063}}}, "ground_state": {"method": "r²SCAN", "program": "dft", "energy_above_hull_meV_per_atom": 7, "magnetic_order": "ferrimagnetic"}, "notes_on_the_results": {"notes": ["Spin–orbit coupling is added to the collinear state by second variation. In r²SCAN the spin moments within atomic spheres are Sc −0.45, Ta1 −0.47, Ta2 −0.36, Ta3 −0.70, Fe1 2.35, Fe2 2.43, Fe3 2.41, Fe4 2.40 μB. The magnetic atoms are taken to be those of Fe1, Fe2, Fe3 and Fe4.", "The spins lie in the plane at right angles to c. Along c they cost 0.370 meV per magnetic atom more, so K = −2.90 MJ/m³, to within about 0.26 from the k-points and how they are summed.", "In meV per magnetic atom, the energy along a less that along c is made of −0.303 from spin–orbit coupling in second variation with smearing, −0.067 from removing the smearing and +0.000 from the dipolar fields between the atoms (without a sample's shape). Half the change in each element's spin–orbit energy is Sc −0.006, Ta −0.250, Fe −0.041. That splits what two elements cause together equally between them, and would add up to the first part if second order were exact.", "Orbital moments are means over a site's atoms, projected on orthogonalised (Löwdin) atomic orbitals, in second variation, and positive where parallel to the atom's spin.", "As a magnet it has no easy axis, and so no magnetic hardness.", "The dipolar part is summed over the spin density of the run without spin–orbit coupling. It leaves out each atom's field on itself, taking an atom to be all the points that lie nearest to it.", "In its projected form, r²SCAN sees the spin density only along the direction that is being tested, so a tilt of the spins away from that direction has no exchange field. Symmetry lets the spins cant when they lie along some of these directions. The projected form leaves out the energy of that canting, which can exceed the whole anisotropy, and reverse its sign.", "The finest k-mesh has 6,912 points. The directions' energies are summed on it by tetrahedra, which have no smearing but converge more slowly with the k-mesh. The density, the spin and orbital moments and the elements' shares have a Gaussian smearing of 0.1 eV. The PAW data and the cutoff, of 561 eV, are the defaults of the DFT code."]}, "run_times": {"this_property": ["r²SCAN single point (12 atoms, 256 k-points, spin-polarised): 38 s on 8 vCPUs (Intel Xeon).", "NumPy and SciPy, dipolar sum over the spin density: 5 s on 8 vCPUs (Intel Xeon).", "r²SCAN single point with force-theorem magnetic anisotropy, continued from the converged state, 2 runs (12 atoms, 256 k-points, spin-polarised): 5.1 min (2,048-point k-mesh for the non-self-consistent bands) and 13 min (6,912-point k-mesh for the non-self-consistent bands) on 8 vCPUs (Intel Xeon).", "Together these used 2.5 vCPU-hours."]}}